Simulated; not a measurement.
{"formula": "CdGeN2", "space_group": "I-42d", "property": "point defect", "of": {"defect": "N vacancy"}, "method": {"name": "DD-RSH-CAM supercell at one k-point, with the atoms held where r²SCAN left them after a search in PBEsol, and corrected for its size", "program": "VASP 6.6.1, with our DFT code for the band gap and the permittivities, and pydefect 0.10.1 for the correction", "known_error": "Seven anion vacancies' levels were 0.2 eV from measured ones on average."}, "notes": ["Charges from +3 to −1 were calculated, in a supercell of 64 atoms whose images lie 9.8 Å apart. There, at one mean-value k-point, away from Γ, VASP relaxed eleven defect structures with PBEsol, and then, with r²SCAN, the best at each charge that the defect held. A relaxation stops, often at its first step in the second functional, once it is predicted to gain under 4 meV more in the first or 8 meV in the second, and that gain is counted. One that runs out of steps may have up to 50 meV left. The size correction (after Kumagai and Oba) uses a static permittivity of 11.3 to 12.5 by axis.", "A shallow level's depth isn't the hybrid's own, since the model takes its mass and permittivity from the study in r²SCAN.", "The remaining notes are on the crystal's structure and ground state.", "The gap in r²SCAN is typically 20 to 30% too narrow, by our tests."], "caution": "Some of these results are doubtful; see the notes after them.", "structure": {"cell": {"a": 4.92, "c": 8.624}, "sites": [["Cd", "4a", 0, 0, 0], ["Ge", "4b", 0, 0, 0.5], ["N", "8d", 0.3186, 0.25, 0.125]], "relaxed_in": "r²SCAN", "starting_structure": "a calculated one from the Materials Project"}, "values": {"host_band_gap_eV": 2.24, "stable_charges": [3, 1, 0], "further_charges_may_be_stable": true, "transition_levels": [{"charges": "+3/+1", "above_valence_band_eV": 0.9, "below_conduction_band_eV": 1.34}, {"charges": "+1/0", "above_valence_band_eV": 2.23, "below_conduction_band_eV": 0.02, "kind": "shallow donor"}]}, "ground_state": {"method": "r²SCAN", "program": "our DFT code", "energy_above_hull_meV_per_atom": 10, "magnetic_order": "none"}, "notes_on_the_results": {"notes": ["VASP then ran DD-RSH-CAM on five of the defect's structures and on the perfect cell, with the atoms held. Those are the states that were stable in r²SCAN or might become so, and the hybrid hasn't tested any other charge. The valence-band top is the perfect cell's highest level, moved by r²SCAN's step from its k-point to the true top, and the gap of 2.2 eV is DD-RSH-CAM's by our DFT code. DD-RSH-CAM's share of exact exchange falls from 100% at short range to 16% at long range, which is the inverse of the crystal's electronic permittivity, and is half way between at 0.3 Å.", "As the Fermi level rises through the gap, the defect's charge goes from +3 to +1, then 0. (+3/+1) lies 0.90 eV above the valence-band top and 1.34 eV below the conduction-band bottom. It takes more than one electron at once, but there the charge +2 lies 0.04 eV higher, so near that a negative U isn't shown. (+1/0) is shallow: no deeper state of its electron was found, and a hydrogen-like model with a calculated band mass of 0.16 free-electron masses binds it by roughly 0.016 eV. No negative state was found to be stable in the gap (though the crossing (+1/−1) lies only 0.36 eV inside the conduction band).", "Counting from the valence-band top, the study from r²SCAN's energies, in HSE06's gap of 2.0 eV, has (+3/+2) at 0.50 eV; (+2/+1) at 0.51 eV; (+1/0) shallow, about 0.016 eV from the conduction-band bottom by a hydrogen-like model. That puts (+3/+2) 1.52 eV and (+2/+1) 1.51 eV below HSE06's conduction-band bottom.", "At a charge of +3, its 2 nearest Ge (at first 1.86 Å away) move about 0.4 Å outwards, and its 2 nearest Cd (at first 2.27 Å away) move about 0.2 Å outwards. At a charge of +1, its 2 nearest Ge (at first 1.86 Å away) move by under 0.05 Å on average, and its 2 nearest Cd (at first 2.27 Å away) move about 0.05 Å inwards.", "At a charge of +1, DD-RSH-CAM leaves a force of 0.8 eV/Å, net of any in the perfect cell, on an atom, so that state might gain up to some tenths of an eV by relaxing.", "Not every starting structure settled in the search for a distortion that traps an electron at a charge of +3, so a lower state at a charge of +2 may have been missed.", "The remaining notes are on the crystal's structure and ground state.", "The crystal lies 10 meV per atom above another structure of this formula, one from the Materials Project in space group Pna2_1."]}, "run_times": {"this_property": ["Our DFT code, r²SCAN DFPT permittivity and Born charges with their ground state (8 atoms, 200 k-points, 600-point k-mesh for the density and further k-points of its own for the field's response): 39 s on 16 vCPUs (AMD EPYC).", "Our DFT code, RPA@r²SCAN dielectric matrix at one q-point with its ground state (8 atoms, 9 k-points, 937 empty bands, 150 eV screening cutoff): 12 s on 16 vCPUs (Intel Xeon).", "Our DFT code, DD-RSH-CAM single point (8 atoms, 128 k-points): 22 s on 16 vCPUs (Intel Xeon).", "Our DFT code, DD-RSH-CAM's screened stand-in single point with band energies (8 atoms, 128 k-points, bands at 1 k-point): 41 s on 16 vCPUs (Intel Xeon).", "Our DFT code, r²SCAN single point (8 atoms, 5×5×5 k-mesh): 8 s on 4 vCPUs (AMD EPYC).", "Our DFT code, HSE06 single point with band energies (8 atoms, 128 k-points, bands at 1 k-point): 18 s on 16 vCPUs (AMD EPYC).", "Our DFT code, r²SCAN single point with band energies (8 atoms, 6×6×6 k-mesh, bands at 4 k-points): 10 s on 4 vCPUs (AMD EPYC).", "Our DFT code, r²SCAN DFPT Γ-point phonons, permittivity and Born charges with their ground state (8 atoms, 200 k-points, 600-point k-mesh for the density and further k-points of its own for the field's response): 42 s on 16 vCPUs (AMD EPYC).", "pydefect, finite-size charge corrections, 16 runs: 1 to 3 s each on 4 vCPUs (AMD EPYC), summing to 36 s.", "Its runs, timed or not, include those on the perfect crystal, and the semilocal search for the defect's structures."]}}